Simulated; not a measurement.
{"formula": "C12H4F4I2N2", "space_group": "P-1", "property": "effective masses", "method": {"name": "r²SCAN+rVV10 without spin–orbit coupling or phonons, as the bare bands' conductivity masses, averaged over each edge's carriers at 300 K", "program": "The DFT code and BoltzTraP2 26.3.1"}, "notes": ["A carrier's mass is the harmonic mean over directions.", "The distance to the next band is the least at one k-point, among the states within 0.1 eV of the edge.", "A density-of-states mass gives the effective density of states at 300 K, and can lie under the conductivity mass where a band isn't parabolic.", "Spin–orbit coupling on its heavy atoms can change the masses markedly.", "Values are capped at 50 mₑ. A heavier mass is only rough, and the interpolation's noise can make it far too light.", "Coordinates of k are in the reciprocal axes of the conventional cell.", "The remaining notes are on the crystal's structure and ground state.", "In a crystal of molecules, the gap in r²SCAN+rVV10 was typically 35 to 45% narrower than by G₀W₀ in our tests."], "values": {"electron_mass_mₑ": 6.0, "electron_masses_by_direction_mₑ": {"at 2° from a": 2.6, "at 3° from the normal to the ac plane": 8.5, "normal to the ab plane": "over 50"}, "electron_density_of_states_mass_mₑ": 5.4, "effective_density_of_conduction_states_at_300_K_per_cm3": 3.1e+20, "conduction_bottom_at": "zone-boundary point k = (0, 0.5, 0.5)", "distance_to_the_next_conduction_band_eV": 0.0, "hole_mass_mₑ": 6.2, "hole_masses_by_direction_mₑ": {"along a": 2.9, "at 2° from the normal to the ac plane": 7.1, "normal to the ab plane": "over 50"}, "hole_density_of_states_mass_mₑ": 3.7, "effective_density_of_valence_states_at_300_K_per_cm3": 1.8e+20, "valence_top_at": "Γ", "distance_to_the_next_valence_band_eV": 0.05}, "structure": {"cell": {"a": 4.268, "b": 6.094, "c": 25.533, "alpha": 87.23, "beta": 87.86, "gamma": 81.15}, "sites": [["C", "2i", 0.0069, 0.1337, 0.1818], ["C", "2i", 0.0279, 0.8687, 0.249], ["C", "2i", 0.0613, 0.0659, 0.4487], ["C", "2i", 0.0933, 0.1172, 0.5416], ["C", "2i", 0.1544, 0.1805, 0.4896], ["C", "2i", 0.1717, 0.2667, 0.2095], ["C", "2i", 0.196, 0.9876, 0.2801], ["C", "2i", 0.268, 0.1911, 0.2597], ["C", "2i", 0.3525, 0.3138, 0.0038], ["C", "2i", 0.4074, 0.4076, 0.9543], ["C", "2i", 0.4376, 0.324, 0.2892], ["C", "2i", 0.4455, 0.4042, 0.0484], ["H", "2i", 0.0386, 0.2883, 0.7362], ["H", "2i", 0.071, 0.8147, 0.8575], ["H", "2i", 0.2255, 0.4231, 0.1922], ["H", "2i", 0.2661, 0.9248, 0.3189], ["N", "2i", 0.0644, 0.061, 0.7991], ["N", "2i", 0.4247, 0.5629, 0.6884], ["I", "2i", 0.2215, 0.2985, 0.602], ["I", "2i", 0.2798, 0.2701, 0.8861], ["F", "2i", 0.1254, 0.135, 0.3996], ["F", "2i", 0.2059, 0.1355, 0.0096], ["F", "2i", 0.308, 0.3523, 0.4782], ["F", "2i", 0.3889, 0.3047, 0.0949]], "relaxed_in": "r²SCAN+rVV10", "starting_structure": "a measured one from the Crystallography Open Database"}, "ground_state": {"method": "r²SCAN+rVV10", "program": "dft", "energy_above_hull_meV_per_atom": 383, "magnetic_order": "none"}, "notes_on_the_results": {"notes": ["Electrons, whose edge lies at the zone-boundary point k = (0, 0.5, 0.5): 2.60 mₑ at 2° from a, 8.53 at 3° from the normal to the ac plane and 1600 normal to the ab plane, with a harmonic mean of 5.98. Their density-of-states mass, with all bands and valleys, is 5.39 mₑ. Two bands meet at the edge, to within 5 meV.", "Holes, whose edge lies at Γ: 2.92 mₑ along a, 7.11 at 2° from the normal to the ac plane and 45000 normal to the ab plane, with a harmonic mean of 6.21. Their density-of-states mass, with all bands and valleys, is 3.70 mₑ. At the edge's own wavevector, the next band lies 0.06 eV lower. Among the states within 0.1 eV of the edge, that vertical distance falls to about 0.05 eV.", "The remaining notes are on the crystal's structure and ground state.", "Its volume ends 6% smaller than in the measured structure from which it began. The calculation leaves out thermal and zero-point expansion."], "on_the_method": {"known_error": "We have no test on crystals of molecules or on bands as narrow as its electrons' and holes', whose masses depend strongly on the functional, and whose real carriers often hop as small polarons."}}, "run_times": {"this_property": ["r²SCAN+rVV10 single point with band energies, 5 runs (48 atoms, 20 k-points): from 19 s (bands at 1 k-point) to 3.3 min (bands at 320 k-points) on 16 vCPUs (Intel Xeon), summing to 7.2 min.", "BoltzTraP2, band interpolation and Boltzmann transport (48 atoms, 6 bands, 148 irreducible k-points): 3 s on 4 vCPUs (Intel Xeon).", "Together these used 1.9 vCPU-hours."]}}